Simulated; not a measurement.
{"series": "Rh(Me-amd)(CO)2* + O* → Rh(CH3NC(CH3)NCH2)(CO)2* + OH* (Me-amd is N,N'-dimethylacetamidinate, C4H9N2) on Rh(111)", "what_changes": "the layer that covers the face", "about": "These values are gathered from the members' own records, and the series may have further members that aren't given here. A pair of members is compared in the methods that have both. The methods disagree on it if two put it in opposite orders, each by more than any stated margin, and it's otherwise too close to tell if one is within that margin. Signs are counted likewise. A percentage is null where the mean size is within the margin. Agreement between methods doesn't show that they're right.", "quantities": [{"quantity": "the top above the reactants, in eV", "methods_and_checks": ["Plane-wave PAW DFT. rev-vdW-DF2 made the structures and vibrations, from starts that learned potentials proposed, and r²SCAN+rVV10, optB88-vdW and RPBE are single points on those structures. optB88-vdW is close kin to rev-vdW-DF2, so their agreement shows little. RPBE has no dispersion, so it binds large fragments too weakly, to the slab and to each other. A star marks what is adsorbed. Energies are electronic, with no zero-point energy unless they say so. PET-MAD ran with D3 dispersion. A covered cell keeps its whole layer, and no barrier to getting through that is counted. Against 15 barriers of small molecules on Ru, Rh, Ir and NiAl, derived from measurements (three are those of functionals that match molecular beams, one of them RPBE), the mean absolute error was 0.41 eV (46% of the mean size) in rev-vdW-DF2, 0.50 (55%) in r²SCAN+rVV10, 0.35 (39%) in optB88-vdW and 0.16 (18%) in RPBE. On average rev-vdW-DF2 put the 7 from the gas 0.56 eV (77%) too low, the 5 splittings on the surface 0.29 eV (31%) too low and the 3 recombinations 0.28 eV (22%) too high. In rev-vdW-DF2, 29 differences between them of over 0.2 eV (0.87 on average) were 58% off, and 86% had the right sign. So rev-vdW-DF2 missed our pass mark (0.2 eV and 25%, with differences under 50% off and 85% right in sign). RPBE met it. Trends between faces are barely tested. No measured case had a halogen, a precursor or a large ligand, or was on Mo or a silicide. That check is of clean faces. Among spectators only two values were checked, water's binding among O on Ru and CO's barrier to burning among O on Rh (with 0.44 of a layer, against the measured 0.5), and the mean absolute error was 0.18 eV (20% of the mean size) in rev-vdW-DF2, 0.33 (37%) in r²SCAN+rVV10, 0.18 (21%) in optB88-vdW and 0.27 (30%) in RPBE. These are too few for a pass."], "members": [{"member": "none", "rev-vdW-DF2": 1.25, "r²SCAN+rVV10": 1.44, "optB88-vdW": 1.28, "RPBE": 1.35}, {"member": "O*, 16 in the cell, or 10.2 a nm²", "note": "Its own record lists doubts.", "rev-vdW-DF2": 1.28, "r²SCAN+rVV10": 1.95, "optB88-vdW": 1.18, "RPBE": 0.03}], "agreement": {"margin": 0.05, "all methods but RPBE": {"on_each_member's_sign": {"agree": 2, "disagree": 0}, "on_each_pair's_order": {"agree": 0, "disagree": 1}}, "all methods": {"on_each_member's_sign": {"agree": 1, "disagree": 0, "too_close_to_tell": 1}, "on_each_pair's_order": {"agree": 0, "disagree": 1}}, "r²SCAN+rVV10 against rev-vdW-DF2": {"on_each_member's_sign": {"agree": 2, "disagree": 0}, "on_each_pair's_order": {"agree": 0, "disagree": 0, "too_close_to_tell": 1}, "mean_difference": 0.43, "mean_absolute_difference_as_percent_of_the_mean_size": 34.0, "mean_absolute_difference_in_changes_between_members_as_percent_of_their_mean_size": null}, "optB88-vdW against rev-vdW-DF2": {"on_each_member's_sign": {"agree": 2, "disagree": 0}, "on_each_pair's_order": {"agree": 0, "disagree": 0, "too_close_to_tell": 1}, "mean_difference": -0.035, "mean_absolute_difference_as_percent_of_the_mean_size": 5.1, "mean_absolute_difference_in_changes_between_members_as_percent_of_their_mean_size": null}, "RPBE against rev-vdW-DF2": {"on_each_member's_sign": {"agree": 1, "disagree": 0, "too_close_to_tell": 1}, "on_each_pair's_order": {"agree": 0, "disagree": 0, "too_close_to_tell": 1}, "mean_difference": -0.575, "mean_absolute_difference_as_percent_of_the_mean_size": 53.4, "mean_absolute_difference_in_changes_between_members_as_percent_of_their_mean_size": null}}}]}